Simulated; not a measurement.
{"material": "amorphous Zn₄₀Ga₃₀Sn₃₀ oxide", "nominal_atomic_percent": {"Ga": 12.24, "O": 59.18, "Sn": 12.24, "Zn": 16.33}, "how_its_cells_were_made": "The learned potential PET-MAD-S 1.6 cooled 6 melts of about 98 atoms (starting temperature 3000 to 3700 K) at 67 to 82 K/ps, with its pressure corrected to DFT's, to 45% of their starting temperature, and then to 300 K in a few ps. VASP, in r²SCAN+rVV10 without spin, then relaxed each glass's atoms and volume at 0 K. Springs kept the hot anions from pairing. So fast a quench leaves more disorder than a real glass has, and the composition may really crystallise or unmix.", "cell": "Number 4 of 6. One cell's values scatter about the glass's.", "atoms_in_the_cell": {"Ga": 12, "O": 58, "Sn": 12, "Zn": 16}, "structure": {"method": "A learned potential's quench, last relaxed in r²SCAN+rVV10 by our DFT code.", "cubic_cell_side_angstrom": 10.516, "positions_angstrom": {"Ga": [[6.42, 0.76, 8.69], [8.3, 8.76, 7.6], [3.86, 7.43, 6.36], [9.62, 0.67, 9.28], [1.01, 6.57, 4.74], [4.34, 6.33, 10.08], [3.52, 3.65, 8.3], [1.18, 2.19, 7.43], [5.24, 1.79, 5.8], [5.97, 5.1, 7.32], [2.26, 8.26, 9.14], [5.48, 9.36, 4.11]], "O": [[8.19, 8.21, 5.87], [8.39, 7.01, 8.18], [10.38, 5.77, 3.27], [1.08, 5.21, 1.07], [3.14, 1.81, 7.81], [6.81, 9.58, 8.12], [9.16, 0.43, 4.15], [9.51, 10.14, 7.81], [7.18, 4.98, 5.86], [4.58, 4.0, 6.78], [6.88, 9.24, 0.66], [0.54, 2.78, 4.11], [0.31, 2.07, 9.09], [7.31, 4.43, 8.47], [1.75, 10.12, 9.32], [8.48, 3.64, 3.71], [1.39, 0.32, 2.74], [6.4, 1.91, 7.26], [2.66, 3.2, 10.08], [1.28, 0.58, 6.4], [2.65, 6.36, 9.03], [0.68, 7.82, 8.15], [9.91, 8.72, 2.53], [8.1, 1.38, 1.93], [3.86, 5.61, 1.28], [4.8, 5.23, 4.16], [4.95, 0.01, 9.48], [4.71, 4.6, 9.44], [3.18, 3.03, 2.36], [0.45, 8.37, 5.19], [7.42, 6.09, 3.04], [0.41, 2.7, 1.39], [6.2, 2.52, 4.45], [5.48, 2.2, 0.02], [7.14, 8.92, 3.31], [4.87, 0.02, 2.78], [4.12, 8.2, 10.06], [2.34, 6.44, 6.15], [5.09, 10.42, 5.63], [1.79, 3.99, 7.54], [8.66, 4.12, 0.47], [10.26, 5.09, 9.07], [10.35, 5.65, 6.02], [4.31, 7.94, 4.64], [1.92, 7.51, 3.1], [3.52, 2.02, 5.04], [1.44, 8.17, 0.5], [2.3, 5.14, 4.01], [6.15, 3.82, 1.93], [3.35, 8.9, 7.42], [8.94, 6.82, 0.83], [7.96, 1.58, 9.46], [9.79, 2.63, 6.63], [9.93, 0.02, 0.44], [4.95, 7.91, 2.09], [5.23, 6.81, 7.46], [6.42, 6.42, 0.01], [3.2, 0.36, 0.9]], "Sn": [[6.94, 7.46, 1.7], [1.09, 5.92, 7.72], [4.88, 9.7, 0.89], [1.33, 10.14, 0.79], [1.38, 3.94, 2.71], [8.24, 5.76, 9.7], [3.76, 6.59, 3.1], [0.3, 7.06, 1.7], [0.67, 3.73, 10.22], [7.3, 2.66, 0.66], [4.34, 3.67, 0.84], [6.6, 4.46, 3.94]], "Zn": [[8.86, 4.96, 2.27], [8.48, 6.36, 6.23], [9.8, 3.97, 5.14], [1.09, 9.29, 3.72], [0.6, 9.29, 6.94], [3.25, 0.18, 6.47], [8.43, 9.95, 1.65], [7.72, 1.66, 3.84], [3.4, 1.25, 3.16], [10.15, 1.47, 2.66], [8.89, 8.9, 4.28], [3.49, 4.0, 5.1], [5.17, 8.69, 8.4], [8.09, 2.93, 7.51], [3.22, 0.97, 9.52], [10.34, 1.22, 5.35]]}}, "density": {"method": "The volume that VASP's r²SCAN+rVV10 gave after the learned potential's quench.", "known_error": "It was 4% from the measured density (root mean square) in 45 oxide glasses and dense films.", "g_per_cm3": 6.05}, "thermal_conductivity": {"method": "Calculated by the harmonic theory of Allen and Feldman, in r²SCAN+rVV10 without spin, by our plane-wave PAW DFT code. That relaxed the cell's atoms again at its volume, to 0.003 eV/Å, and found its force constants by perturbation theory, at 500 eV and Γ. They were interpolated to 4×4×4 wavevectors, with the long-ranged forces of the Born charges. A mode's diffusivity sums its couplings to the others by the heat flux, and we gave that sum's delta function a Gaussian's standard deviation of 1.1 meV, which is four spacings of the lower half of the modes. The modes have Bose–Einstein statistics, and the structure is frozen at every temperature. Anharmonicity, the long free paths of sound waves, any electrons' heat and a film's interfaces are left out.", "known_error": "It usually reads low, and it failed its check on films. For about 55 bulk oxide glasses at room temperature, it gave a median 0.8 of the measured value, and 0.65 to 1.1 for eight in ten. About a quarter of those were measured as diffusivities, which we multiplied by our own heat capacities. For 19 oxide and nitride films the median was 0.8 too, but that range was 0.5 to 1.6, and it predicted the changes between one laboratory's films no better than assuming none. In–Zn and In–Ga–Zn oxides read 0.45 to 0.75, and no oxide of Hf or Zr could be checked. Other temperatures are nearly unchecked, and the cold values can be much lower still, as Si₃N₄'s was at 100 K.", "at_300_k_w_per_m_k": 0.865, "along_x_y_and_z_at_300_k_w_per_m_k": [0.817, 0.879, 0.898], "by_temperature_w_per_m_k": {"100 K": 0.474, "150 K": 0.631, "200 K": 0.738, "250 K": 0.813, "300 K": 0.865, "400 K": 0.928, "500 K": 0.962, "600 K": 0.983}}, "dielectric_response": {"method": "Perturbation theory in r²SCAN+rVV10 by our DFT code, on a shifted 2×2×2 mesh, with the ions' part from the harmonic modes at Γ. One soft mode can dominate that part in a cell.", "known_error": "These weren't themselves checked against measurements. In 356 oxide cells both constants were a median 2% above those of a method in VASP, whose static constant erred by about 25% against measured oxides. That one was 1.6 to 1.8 times too high for five of nine films with much La or Zr, and only 0.4 to 0.6 of the four highest measured constants, those of Nb₂O₅, SrTa₂O₆, LaLuO₃ and a bismuth borate.", "electronic_dielectric_constant": 4.11, "static_dielectric_constant": 15.1, "mean_born_charges_e": {"Ga": 3.06, "O": -2.06, "Sn": 4.0, "Zn": 2.17}}, "run_times": ["r²SCAN+rVV10 relaxation, perturbation theory with a field and Allen–Feldman sums in our DFT code (98 atoms): 609 s on 16 vCPUs (AMD EPYC)."]}